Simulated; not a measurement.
{"title": "A matched pair for the selective deposition of TiN: TiI₄, with SiMe₃(NMe₂) as the inhibitor, on TiN(100) and on SiO₂", "precursor": "TiI₄ [titanium tetraiodide]", "inhibitor": "SiMe₃(NMe₂) [(dimethylamino)trimethylsilane]", "co-reactant": "NH₃ [ammonia]", "series": ["Selective deposition: TiI₄ [titanium tetraiodide], after SiMe₃(NMe₂) [(dimethylamino)trimethylsilane], on two surfaces. The first is each member in turn, and the second is amorphous SiO₂ with 4.1 OH per nm²", "Selective deposition: each precursor, after SiMe₃(NMe₂) [(dimethylamino)trimethylsilane], on two surfaces. The first is bare TiN(100), and the second is amorphous SiO₂ with 4.1 OH per nm²"], "method": "Plane-wave PAW DFT, on periodic slabs. Learned potentials quenched any glass and proposed the poses and paths, and r²SCAN+rVV10 refined the lowest, so it gives the structures, bond lengths and charges. The other functionals' energies are single points on those structures, with hybrids only where the slab has a gap. A lower pose or path may exist, and only a few sorts of first reaction were searched. On a layer those were up to three sorts at what is left of the surface, and one attack on the inhibitor.", "known_errors": "Such calculations failed our test of whether they predict a measured selectivity. A kinetic rule, which we fixed beforehand, turned their energies into a call of growth on one surface, on the other, or with no selectivity. It was right for 22 of 50 published cases (44%), where always saying “no selectivity” is right for 25. Of the 25 selective cases it got 6 and had 3 backwards, and it called 9 of the other 25 selective. Where all the functionals agreed it was right for 19 of 38. On 24 further cases it got 11, as does that same guess. This tests the slabs, the energies and that rule together, and says nothing of any one energy's accuracy. The simpler comparisons of rates that are given here weren't tested themselves, and neither they nor the methods' agreement should be read as a forecast of whether or where a film grows. Each surface is one small, ideal patch, which is taken to stay as it is. A rate is that of the most reactive site that was found, however scarce, so a face with few such sites can seem as reactive as one with many. Steps, grain boundaries, dirt, later reactions, the precursor's decomposition in the gas and the growth of nuclei are left out, so a ratio of first steps' rates isn't a film's selectivity. This method's transition states missed our check against measurements: r²SCAN+rVV10 put 18 of 19, mostly of small molecules on silicon and metals, lower against the gas than experiments do, and was off by 0.38 eV on average (76% of their mean size, or 3.7 decades in a rate at 250 °C), and rev-vdW-DF2 by 0.30 eV (59%). A second check judged r²SCAN+rVV10's mean errors by pass marks that we fixed beforehand. Its measurements are mostly of small molecules, and its desorptions mostly of weakly bound ones, near 200 K. The 55 free-energy barriers to desorption from metals were 22% off, mostly too high, which passes, but is no better than guessing one value for all (rev-vdW-DF2 was 30% off, mostly too low, and misses). Without Au and Ag r²SCAN+rVV10's error is 32%, which would miss. The 31 on bare oxides and graphite were 18% off, which passes (rev-vdW-DF2 was 29% off, and misses). The 20 prefactors of desorption were 1.5 decades off, mostly too high, which only just passes, but is no better than guessing one value for all. The 16 free-energy barriers to a first reaction on metals were 26% off, mostly too low, which misses (rev-vdW-DF2 was 26% off, mostly too low, and misses). The 14 free-energy barriers to a layer's decomposition on metals were 51% off, mostly too high, which misses, and is no better than guessing one value for all (rev-vdW-DF2 was 50% off, and misses). The worst was four times too high, in a perfect layer that left its fragments no free site, and 3 more layers gave no value. The 10 chances that a precursor reacts at a collision were 4.2 decades off, too high in 8, which misses, and is no better than guessing one value for all (rev-vdW-DF2 was 4.0 decades off, too high in 8, and misses). About half of those references are our estimates from the dose that saturates a face, whereas the calculation is for its best site. The 12 chances that H₂ or CH₄ reacts at a collision with a metal were 1.6 decades off, too high in 12, which passes (rev-vdW-DF2 was 1.0 decades off, too high in 10, and passes). The 43 full layers' densities were 27% off, which misses. On metals the outcome was right for 42 of 43 molecules that react on heating, and 18 of 27 that leave whole, which misses. Another 5 of its slowest cases hadn't ended. No rate was checked for a precursor of Mo, Ru or Hf, on a native oxide, or for any precursor on a layer. The SiO₂ slab isn't in its lowest form. The values here count from the slab as it was prepared, unless they say otherwise.", "definitions": "Energies are electronic ones, in eV, with no zero-point term. A binding energy, a top and a reaction energy count from the surface and the molecule apart, and are negative where they lie lower. A reaction's top is its highest saddle, or what stands in for one, and its products may lie higher still. Its barrier is that top above the whole molecule's bound state, as it's given. No barrier was searched between that state and the gas or a path's start, so the desorption barrier is taken as the binding's size. A reaction's values are those of the site where its path was followed, and its product may lie lower at another. A table of the fastest reaction's rates takes each method's own fastest at each temperature. But on a layer each reaction's way in from the gas was followed too, and gives the top where it's the harder step. A layer's loss counts from the intact layer, with any co-reactant apart. It's that of one of the better-held molecules, so a weaker one may go sooner, and the last ones later. A method that has no value for it is given r²SCAN+rVV10's in the fates. Those and the uptakes are a freshly dosed layer's, before any co-reactant. A star marks what is bound to the surface, and ·H a molecule or ligand that has taken up a hydrogen.", "rates": {"about": "Rates are by transition-state theory, from each named method's energies on r²SCAN+rVV10's structures, with a value for each temperature. The spread is the range of the methods' logarithms. rev-vdW-DF2 and optB88-vdW are close kin, so their agreement shows little. Gases are ideal, with their translation, rigid rotation, symmetry number and spin. Calculated vibrations are r²SCAN+rVV10's harmonic ones, of the whole molecule and of the surface's light atoms that it engages. A small imaginary one counts as real, and any under 50 cm⁻¹ is raised to that. Vibrations from the clean face are r²SCAN+rVV10's harmonic ones for the same sort of state without the inhibitor, so they leave out any entropy that crowding takes. Estimated vibrations come from a rule of ours, which turns a gas's rigid motions into soft vibrations and is fitted to calculated ones, so their prefactors are only typical ones. On 919 calculated states, most of them outside that fit, it misses the free energy's thermal part by 12% on average (about 13-fold in a rate at 280 °C), and by far more with bulky ligands, so it's shifted to match a like calculated state where there is one. Every site is taken to cover 0.2 nm², to match the calculated one, to ignore its neighbours and to trap each molecule that strikes it while it's empty. Desorption follows from that by detailed balance. “At once” marks a constant over kT/h, about 10¹³ s⁻¹, where this theory fails and no spread is given. A reaction's rate is how fast an unreacted site is converted for good, if that were its only reaction. A product can fall back until its by-product leaves, or until a further step uses it up, which is assumed to take a second. Only the time that a site spends unreacted is counted, so a rate can exceed that step's. A layer's group that leaves as a molecule counts as lost only once it's in the gas. An H atom that splits off an arriving molecule on a metal is assumed not to return. The rate includes the wait for a molecule, so it can't exceed the collisions, and methods that all reach that limit may still differ on the barrier. Tunnelling, other conformers and a weakly bound molecule's free gliding are left out, so the spread isn't the whole error. These are single steps on an ideal face, and not rates of growth.", "celsius": [250, 400, 550], "pressures_Pa": {"precursor": 10, "inhibitor": 100, "co-reactant": 100}}, "surfaces": {"TiN(100)": {"is": "bare TiN(100)", "work_function_eV": {"r²SCAN+rVV10": 2.79}}, "SiO₂": {"is": "amorphous SiO₂ with 4.1 OH per nm²", "note": "This is one patch of 1.5 nm² of one glass, whose sites differ from each other and from other patches'. It has strained small rings, and hollows about 5 Å deep.", "slab's_band_edges_from_the_vacuum_eV": {"r²SCAN+rVV10": {"highest_filled": -8.15, "lowest_empty": -1.93}, "HSE06-D3(BJ)": {"highest_filled": -9.09, "lowest_empty": -1.75}}}}, "precursor_on_the_clean_surfaces": {"TiN(100)": {"cell": "1.16 nm², 104 atoms before the gas, 3×3 k-points and 510 eV", "whole_molecule": {"held_by": "1 bond between its Ti and the face's N and 4 bonds between its I and the face's Ti", "shortest_distances_Å": {"its Ti to the face's N": 1.98, "its I to the face's Ti": 2.88}, "its_most_stretched_bond": "Ti–I, by 10%", "bader_charge_of_the_bound_molecule_e": -0.89, "binding_energy_eV": {"r²SCAN+rVV10": -4.49, "rev-vdW-DF2": -3.84, "optB88-vdW": -4.01, "spread": "0.65 eV (14%)"}, "vibrations": "calculated", "desorption": {"log10_prefactor_per_second_at_400_C": 18.1, "log10_rate_constant_per_second": {"r²SCAN+rVV10": [-23.8, -14.4, -8.5], "rev-vdW-DF2": [-17.6, -9.6, -4.5], "optB88-vdW": [-19.1, -10.8, -5.6], "spread": [6.2, 4.8, 4.0]}}}, "fastest_reaction_by_r²SCAN+rVV10_at_400_C": {"equation": "TiI₄ → TiI₃* + I*", "doubts": ["Some of these results are doubtful; see the notes after them."], "sort": "scission of its Ti–I bond", "lengths_at_its_top_Å": {"Ti–I, parting": 4.3}, "bader_charge_of_the_gas's_atoms_at_its_end_e": -0.94, "barrier_eV": {"r²SCAN+rVV10": 0.75, "rev-vdW-DF2": 0.74, "optB88-vdW": 0.71, "spread": "0.04 eV (5%)"}, "top_eV": {"r²SCAN+rVV10": -3.74, "rev-vdW-DF2": -3.1, "optB88-vdW": -3.3, "spread": "0.64 eV (17%)"}, "reaction_energy_eV": {"r²SCAN+rVV10": -3.81, "rev-vdW-DF2": -3.14, "optB88-vdW": -3.34, "spread": "0.67 eV (18%)"}, "vibrations": "calculated", "log10_prefactor_per_second_at_400_C": 13.1, "notes_on_the_results": {"doubts": ["By r²SCAN+rVV10 at 400 °C its product mostly falls back, so its rate rests on the assumed further step, and would be higher if that is quicker."]}}, "log10_rate_of_the_fastest_reaction_per_site_per_second": {"r²SCAN+rVV10": [-5.7, -4.3, -3.3], "rev-vdW-DF2": [-6.0, -4.4, -3.5], "optB88-vdW": [-5.6, -4.2, -3.2], "spread": [0.4, 0.2, 0.3]}}, "SiO₂": {"cell": "1.45 nm², 101 atoms before the gas, 1×1 k-points and 540 eV", "whole_molecule": {"held_by": "2 bonds between its Ti and the face's O and 1 hydrogen bond between its I and the face's H", "shortest_distances_Å": {"its Ti to the face's O": 2.2, "its I to the face's H": 2.68}, "its_most_stretched_bond": "Ti–I, by 7%", "bader_charge_of_the_bound_molecule_e": -0.02, "binding_energy_eV": {"r²SCAN+rVV10": -0.78, "rev-vdW-DF2": -0.57, "optB88-vdW": -0.82, "HSE06-D3(BJ)": -1.07, "ωB97M-V": -0.9, "spread": "0.50 eV (64%)"}, "vibrations": "calculated", "desorption": {"log10_prefactor_per_second_at_400_C": 18.0, "log10_rate_constant_per_second": {"r²SCAN+rVV10": [11.6, 13.0, "at once"], "rev-vdW-DF2": ["at once", "at once", "at once"], "optB88-vdW": [11.1, 12.7, "at once"], "HSE06-D3(BJ)": [8.8, 10.9, 12.1], "ωB97M-V": [10.4, 12.1, 13.2]}}}, "fastest_reaction_by_r²SCAN+rVV10_at_400_C": {"equation": "O–H* + TiI₄ → O–TiI₃* + HI", "sort": "exchange of its I with the face's O–H", "lengths_at_its_top_Å": {"O–H, parting": 1.11, "H–I, forming": 2.01, "Ti–O, forming": 1.94}, "barrier_eV": {"r²SCAN+rVV10": 0.43, "rev-vdW-DF2": 0.28, "optB88-vdW": 0.31, "HSE06-D3(BJ)": 0.44, "ωB97M-V": 0.6, "spread": "0.32 eV (74%)"}, "top_eV": {"r²SCAN+rVV10": -0.35, "rev-vdW-DF2": -0.28, "optB88-vdW": -0.51, "HSE06-D3(BJ)": -0.63, "ωB97M-V": -0.3, "spread": "0.35 eV (100%)"}, "reaction_energy_with_the_by_product_in_the_gas_eV": {"r²SCAN+rVV10": -0.48, "rev-vdW-DF2": -0.46, "optB88-vdW": -0.64, "HSE06-D3(BJ)": -0.74, "ωB97M-V": -0.68, "spread": "0.28 eV (58%)"}, "desorption_barrier_of_the_by_product_eV": {"r²SCAN+rVV10": 0.24, "rev-vdW-DF2": 0.22, "optB88-vdW": 0.32, "HSE06-D3(BJ)": 0.34, "ωB97M-V": 0.26, "spread": "0.12 eV (50%)"}, "vibrations": "calculated", "log10_prefactor_per_second_at_400_C": 12.3, "notes_on_the_results": {"doubts": ["A path with a saddle 0.10 eV lower was passed over, for its poorer product or its other stages."]}}, "log10_rate_of_the_fastest_reaction_per_site_per_second": {"r²SCAN+rVV10": [1.4, 0.6, 0.2], "rev-vdW-DF2": [0.8, 0.1, -0.2], "optB88-vdW": [2.9, 1.8, 1.2], "HSE06-D3(BJ)": [3.8, 2.7, 1.9], "ωB97M-V": [0.9, 0.2, -0.1], "spread": [3.0, 2.6, 2.1]}}}, "inhibitor_on_the_clean_surfaces": {"TiN(100)": {"cell": "1.16 nm², 104 atoms before the gas, 3×3 k-points and 510 eV", "whole_molecule": {"held_by": "1 bond between its N and the face's Ti", "shortest_distances_Å": {"its N to the face's Ti": 2.53}, "its_most_stretched_bond": "Si–N, by 3%", "bader_charge_of_the_bound_molecule_e": -0.07, "binding_energy_eV": {"r²SCAN+rVV10": -1.21, "rev-vdW-DF2": -0.98, "optB88-vdW": -1.16, "spread": "0.23 eV (19%)"}, "vibrations": "calculated", "desorption": {"log10_prefactor_per_second_at_400_C": 19.1, "log10_rate_constant_per_second": {"r²SCAN+rVV10": [8.7, 11.0, 12.5], "rev-vdW-DF2": [10.9, 12.7, "at once"], "optB88-vdW": [9.2, 11.4, 12.8], "spread": [2.2, 1.7, null]}}}, "fastest_reaction_by_r²SCAN+rVV10_at_400_C": {"equation": "SiMe₃(NMe₂) → C₅H₁₄NSi* + H*, by C–H scission, on the face's metal atoms", "doubts": ["Some of these results are doubtful; see the notes after them."], "sort": "scission of one of its C–H bonds on the face's metal atoms", "lengths_at_its_top_Å": {"C–H, parting": 1.67}, "bader_charge_of_the_gas's_atoms_at_its_end_e": -1.1, "barrier_eV": {"r²SCAN+rVV10": 1.55, "rev-vdW-DF2": 1.55, "optB88-vdW": 1.56, "spread": "0.01 eV (1%)"}, "top_eV": {"r²SCAN+rVV10": 0.33, "rev-vdW-DF2": 0.57, "optB88-vdW": 0.41, "spread": "0.24 eV (73%)"}, "vibrations": "calculated", "log10_prefactor_per_second_at_400_C": 12.4, "notes_on_the_results": {"doubts": ["By r²SCAN+rVV10 at 400 °C its H could return within a second, so its rate holds only if that H is carried off."]}}, "log10_rate_of_the_fastest_reaction_per_site_per_second": {"r²SCAN+rVV10": [-4.5, -3.9, -3.4], "rev-vdW-DF2": [-6.7, -5.6, -4.9], "optB88-vdW": [-5.1, -4.4, -3.9], "spread": [2.2, 1.7, 1.5]}, "other_reactions": [{"equation": "SiMe₃(NMe₂) → C₅H₁₄NSi* + H*, by C–H scission, with the H going to the face's N", "r²SCAN+rVV10": {"top_eV": -0.11}, "notes_on_the_results": {"doubts": ["At 400 °C its product mostly falls back."]}}, {"equation": "SiMe₃(NMe₂) → SiMe₃* + NMe₂*", "r²SCAN+rVV10": {"top_eV": 0.04}, "notes_on_the_results": {"doubts": ["At 400 °C its product mostly falls back."]}}]}, "SiO₂": {"cell": "1.45 nm², 101 atoms before the gas, 1×1 k-points and 540 eV", "whole_molecule": {"held_by": "1 hydrogen bond between its N and the face's H", "shortest_distances_Å": {"its N to the face's H": 1.61}, "its_most_stretched_bond": "Si–N, by 3%", "bader_charge_of_the_bound_molecule_e": 0.12, "binding_energy_eV": {"r²SCAN+rVV10": -1.08, "rev-vdW-DF2": -1.06, "optB88-vdW": -1.3, "HSE06-D3(BJ)": -1.18, "ωB97M-V": -1.06, "spread": "0.24 eV (22%)"}, "vibrations": "calculated", "desorption": {"log10_prefactor_per_second_at_400_C": 18.2, "log10_rate_constant_per_second": {"r²SCAN+rVV10": [8.8, 10.9, 12.2], "rev-vdW-DF2": [9.0, 11.1, 12.4], "optB88-vdW": [6.7, 9.3, 10.9], "HSE06-D3(BJ)": [7.9, 10.2, 11.7], "ωB97M-V": [9.1, 11.1, 12.4], "spread": [2.4, 1.8, 1.5]}}}, "fastest_reaction_by_r²SCAN+rVV10_at_400_C": {"equation": "O–H* + SiMe₃(NMe₂) → O–SiMe₃* + HNMe₂", "doubts": ["Some of these results are doubtful; see the notes after them."], "sort": "exchange of its NMe₂ with the face's O–H", "lengths_at_its_top_Å": {"O–H, parting": 2.16, "H–N, forming": 1.02, "Si–O, forming": 1.93}, "barrier_eV": {"r²SCAN+rVV10": 0.45, "rev-vdW-DF2": 0.48, "optB88-vdW": 0.43, "HSE06-D3(BJ)": 0.54, "ωB97M-V": 0.38, "spread": "0.16 eV (36%)"}, "top_eV": {"r²SCAN+rVV10": -0.64, "rev-vdW-DF2": -0.59, "optB88-vdW": -0.87, "HSE06-D3(BJ)": -0.64, "ωB97M-V": -0.68, "spread": "0.28 eV (44%)"}, "reaction_energy_with_the_by_product_in_the_gas_eV": {"r²SCAN+rVV10": -0.99, "rev-vdW-DF2": -0.92, "optB88-vdW": -1.02, "HSE06-D3(BJ)": -1.01, "ωB97M-V": -1.0, "spread": "0.10 eV (10%)"}, "desorption_barrier_of_the_by_product_eV": {"r²SCAN+rVV10": 0.51, "rev-vdW-DF2": 0.47, "optB88-vdW": 0.66, "HSE06-D3(BJ)": 0.54, "ωB97M-V": 0.54, "spread": "0.19 eV (37%)"}, "vibrations": "calculated", "log10_prefactor_per_second_at_400_C": 12.1, "notes_on_the_results": {"doubts": ["An approximate top stands in for its transition state, so its rate is rough.", "Its top is a saddle that a separate search of ours found, and wasn't converged again here."]}}, "log10_rate_of_the_fastest_reaction_per_site_per_second": {"r²SCAN+rVV10": [3.3, 2.4, 1.7], "rev-vdW-DF2": [2.8, 2.0, 1.4], "optB88-vdW": [5.1, 4.1, 3.2], "HSE06-D3(BJ)": [3.3, 2.3, 1.7], "ωB97M-V": [3.7, 2.6, 2.0], "spread": [2.3, 2.1, 1.8]}}}, "inhibitor_layers": {"TiN(100)": {"form": "a layer of SiC₅H₁₄N from SiMe₃(NMe₂), held by C–Ti and N–Ti bonds (SiMe₃(NMe₂) → SiC₅H₁₄N* + ½ H₂)", "doubts": ["Some of these results are doubtful; see the notes after them."], "molecules_in_the_cell": 4, "molecules_per_nm2": 2.2, "height_Å": 5.5, "bonds_to_the_face": {"C–Ti": {"for_each_molecule": 1.0, "mean_Å": 2.22}, "N–Ti": {"for_each_molecule": 1.0, "mean_Å": 2.41}}, "share_of_the_face_hidden_from_above": 0.92, "widest_opening_from_above_Å": 1.5, "widest_opening_with_one_missing_Å": 5.3, "energy_of_adding_the_first_eV": {"r²SCAN+rVV10": -0.99, "rev-vdW-DF2": -0.67, "optB88-vdW": -0.88, "spread": "0.32 eV (32%)"}, "notes_on_the_results": {"doubts": ["By r²SCAN+rVV10 this form wouldn't be taken up in 100 s at 100 Pa and then stay for a second, between 100 and 300 °C, so the layer may not form.", "The program warned of the cell with 1 molecule (density in vacuum).", "The program warned of the cell with 2 molecules (density in vacuum).", "The program warned of the cell with 3 molecules (density in vacuum).", "The program warned of the cell with 4 molecules (density in vacuum).", "The program warned of the cell with 5 molecules (density in vacuum).", "The program warned of the layer with a hole (density in vacuum)."]}}, "SiO₂": {"form": "a layer of SiC₃H₉ from SiMe₃(NMe₂), held by Si–O bonds, in place of some of the face's H (SiMe₃(NMe₂) + H* → SiC₃H₉* + C₂H₇N)", "molecules_in_the_cell": 4, "molecules_per_nm2": 2.8, "height_Å": 3.1, "bonds_to_the_face": {"Si–O": {"for_each_molecule": 1.0, "mean_Å": 1.67}}, "share_of_the_face_hidden_from_above": 0.79, "widest_opening_from_above_Å": 3.2, "widest_opening_with_one_missing_Å": 5.1, "face's_protons_left_in_the_cell": {"O–H": 2}, "energy_of_adding_the_first_eV": {"r²SCAN+rVV10": -1.06, "rev-vdW-DF2": -0.97, "optB88-vdW": -1.11, "HSE06-D3(BJ)": -1.12, "ωB97M-V": -1.06, "spread": "0.15 eV (14%)"}, "loss_by_heat": {"equation": "C₃H₉OSi* + H* → C₃H₁₀OSi", "doubts": ["Some of these results are doubtful; see the notes after them."], "top_eV": {"r²SCAN+rVV10": 1.49, "rev-vdW-DF2": 1.39, "optB88-vdW": 1.46, "HSE06-D3(BJ)": 1.59, "ωB97M-V": 1.52, "spread": "0.20 eV (13%)"}, "reaction_energy_with_the_by_product_in_the_gas_eV": {"r²SCAN+rVV10": 2.16, "rev-vdW-DF2": 1.95, "optB88-vdW": 2.21, "HSE06-D3(BJ)": 2.31, "ωB97M-V": 2.17, "spread": "0.36 eV (17%)"}, "vibrations": "calculated and estimated", "log10_rate_per_molecule_per_second": {"r²SCAN+rVV10": [-1.4, 2.0, 4.1], "rev-vdW-DF2": [-0.4, 2.7, 4.7], "optB88-vdW": [-1.5, 2.2, 4.3], "HSE06-D3(BJ)": [-2.5, 1.3, 3.5], "ωB97M-V": [-1.7, 1.8, 3.9], "spread": [2.1, 1.4, 1.2]}, "notes_on_the_results": {"doubts": ["Its top has no imaginary vibration among the atoms that were moved, so it's very flat, or needs more of the face to move.", "A path with a saddle 0.28 eV lower was passed over, for its poorer product or its other stages.", "The step C₃H₉OSi* + H* → C₃H₁₀OSi uses up a cell's 2 remaining acidic H, so by itself it can take at most 2 of its 4 molecules, and only thins the layer.", "The layer is crowded, in that its weakest molecule gains 0.4 eV less than a lone one in r²SCAN+rVV10. Any one molecule's loss can relieve that, so a fast loss may only thin the layer."]}}, "loss_by_NH₃": {"equation": "C₃H₉Si* + NH₃ → C₃H₁₁NSi + H*", "doubts": ["Some of these results are doubtful; see the notes after them."], "top_eV": {"rev-vdW-DF2": 0.88, "optB88-vdW": 0.89, "HSE06-D3(BJ)": 0.94, "ωB97M-V": 0.94}, "reaction_energy_with_the_by_product_in_the_gas_eV": {"rev-vdW-DF2": 1.04, "optB88-vdW": 1.29, "HSE06-D3(BJ)": 1.15, "ωB97M-V": 1.1}, "vibrations": "calculated", "log10_rate_per_molecule_per_second": {"optB88-vdW": [-8.4, -6.3, -4.9], "HSE06-D3(BJ)": [-8.9, -6.7, -5.2], "ωB97M-V": [-8.9, -6.6, -5.2]}, "notes_on_the_results": {"doubts": ["The layer is crowded, in that its weakest molecule gains 0.4 eV less than a lone one in r²SCAN+rVV10. Any one molecule's loss can relieve that, so a fast loss may only thin the layer."]}}}}, "precursor_on_a_full_layer": {"TiN(100)": "It wasn't calculated, since this layer isn't shown to stay at any of these temperatures, by any of the methods.", "SiO₂": {"note": "These take the layer as given, though r²SCAN+rVV10 doesn't show it to stay at 400 or 550 °C.", "cell": "1.45 nm², with 149 atoms in the slab and its layer, 1×1 k-points and a cutoff of 540 eV", "whole_molecule": {"held_by": "no bond or hydrogen bond, going by distances", "shortest_distances_Å": {"its I to an inhibitor's H": 3.2}, "height_of_its_Ti_above_the_undisturbed_layer's_highest_heavy_atom_Å": 2.5, "bader_charge_of_the_bound_molecule_e": 0.03, "binding_energy_eV": {"r²SCAN+rVV10": -0.47, "rev-vdW-DF2": -0.42, "optB88-vdW": -0.64, "HSE06-D3(BJ)": -0.7, "ωB97M-V": -0.56, "spread": "0.28 eV (60%)"}, "vibrations": "estimated", "desorption": {"log10_rate_constant_per_second": {"r²SCAN+rVV10": ["at once", "at once", "at once"], "rev-vdW-DF2": ["at once", "at once", "at once"], "optB88-vdW": [12.6, "at once", "at once"], "HSE06-D3(BJ)": [12.0, "at once", "at once"], "ωB97M-V": ["at once", "at once", "at once"]}}}, "fastest_reaction_by_r²SCAN+rVV10_at_400_C": {"equation": "O–H* + TiI₄ → O–TiI₃* + HI", "sort": "exchange of its I with the face's O–H", "lengths_at_its_top_Å": {"O–H, parting": 1.12, "H–I, forming": 1.93, "Ti–O, forming": 1.99}, "barrier_eV": {"r²SCAN+rVV10": 2.43, "rev-vdW-DF2": 2.58, "optB88-vdW": 2.47, "HSE06-D3(BJ)": 2.33, "ωB97M-V": 2.27, "spread": "0.31 eV (13%)"}, "top_eV": {"r²SCAN+rVV10": 1.96, "rev-vdW-DF2": 2.16, "optB88-vdW": 1.83, "HSE06-D3(BJ)": 1.62, "ωB97M-V": 1.71, "spread": "0.54 eV (28%)"}, "reaction_energy_with_the_by_product_in_the_gas_eV": {"r²SCAN+rVV10": 1.48, "rev-vdW-DF2": 1.59, "optB88-vdW": 1.32, "HSE06-D3(BJ)": 1.24, "ωB97M-V": 1.07, "spread": "0.52 eV (35%)"}, "desorption_barrier_of_the_by_product_eV": "The products lie under 0.1 eV higher apart than where the path ended, which may be a strained state.", "vibrations": "from the clean face and estimated", "log10_prefactor_per_second_at_400_C": 11.7}, "log10_rate_of_the_fastest_reaction_per_site_per_second": {"r²SCAN+rVV10": [-20.9, -16.7, -14.0], "rev-vdW-DF2": [-22.4, -17.9, -14.9], "optB88-vdW": [-19.1, -15.3, -12.9], "HSE06-D3(BJ)": [-17.6, -14.1, -11.9], "ωB97M-V": [-18.1, -14.6, -12.3], "spread": [4.8, 3.8, 3.0]}, "other_reactions": [{"equation": "O–[C₃H₉Si]* + TiI₄ → O–TiI₃* + [C₃H₉Si]I, where the inhibitor's group is in square brackets", "r²SCAN+rVV10": {"top_eV": 1.98, "reaction_energy_with_the_by_product_in_the_gas_eV": -0.05}}]}}, "precursor_on_a_layer_with_one_molecule_missing": {"TiN(100)": "It wasn't calculated, since this layer isn't shown to stay at any of these temperatures, by any of the methods.", "SiO₂": {"note": "These take the layer as given, though r²SCAN+rVV10 doesn't show it to stay at 400 or 550 °C.", "cell": "1.45 nm², with 137 atoms in the slab and its layer, 1×1 k-points and a cutoff of 540 eV", "whole_molecule": {"held_by": "no bond or hydrogen bond, going by distances", "shortest_distances_Å": {"its I to the face's Si": 3.94}, "height_of_its_Ti_above_the_undisturbed_layer's_highest_heavy_atom_Å": 1.5, "bader_charge_of_the_bound_molecule_e": 0.05, "binding_energy_eV": {"r²SCAN+rVV10": -0.56, "rev-vdW-DF2": -0.51, "optB88-vdW": -0.77, "HSE06-D3(BJ)": -0.82, "ωB97M-V": -0.66, "spread": "0.31 eV (55%)"}, "vibrations": "estimated", "desorption": {"log10_rate_constant_per_second": {"r²SCAN+rVV10": ["at once", "at once", "at once"], "rev-vdW-DF2": ["at once", "at once", "at once"], "optB88-vdW": [11.3, 12.7, "at once"], "HSE06-D3(BJ)": [10.8, 12.3, 13.2], "ωB97M-V": [12.3, "at once", "at once"]}}}, "fastest_reaction_by_r²SCAN+rVV10_at_400_C": {"equation": "O–H* + TiI₄ → O–TiI₃* + HI", "sort": "exchange of its I with the face's O–H", "lengths_at_its_top_Å": {"O–H, parting": 1.26, "H–I, forming": 1.88, "Ti–O, forming": 1.98}, "barrier_eV": {"r²SCAN+rVV10": 0.9, "rev-vdW-DF2": 1.0, "optB88-vdW": 0.93, "HSE06-D3(BJ)": 0.89, "ωB97M-V": 0.88, "spread": "0.12 eV (13%)"}, "top_eV": {"r²SCAN+rVV10": 0.34, "rev-vdW-DF2": 0.49, "optB88-vdW": 0.16, "HSE06-D3(BJ)": 0.07, "ωB97M-V": 0.21, "spread": "0.42 eV (124%)"}, "reaction_energy_with_the_by_product_in_the_gas_eV": {"r²SCAN+rVV10": 0.19, "rev-vdW-DF2": 0.25, "optB88-vdW": 0.01, "HSE06-D3(BJ)": -0.04, "ωB97M-V": -0.09, "spread": "0.34 eV (179%)"}, "desorption_barrier_of_the_by_product_eV": {"r²SCAN+rVV10": 0.16, "rev-vdW-DF2": 0.07, "optB88-vdW": 0.2, "HSE06-D3(BJ)": 0.27, "ωB97M-V": 0.23, "spread": "0.20 eV (125%)"}, "vibrations": "calculated and from the clean face and estimated", "log10_prefactor_per_second_at_400_C": 12.9}, "log10_rate_of_the_fastest_reaction_per_site_per_second": {"r²SCAN+rVV10": [-3.6, -3.0, -2.5], "rev-vdW-DF2": [-5.0, -4.1, -3.5], "optB88-vdW": [-1.8, -1.6, -1.4], "HSE06-D3(BJ)": [-1.0, -1.0, -0.9], "ωB97M-V": [-2.4, -2.1, -1.8], "spread": [4.0, 3.1, 2.6]}, "other_reactions": [{"equation": "O–[C₃H₉Si]* + TiI₄ → O–TiI₃* + [C₃H₉Si]I, where the inhibitor's group is in square brackets", "r²SCAN+rVV10": {"top_eV": 1.64, "reaction_energy_with_the_by_product_in_the_gas_eV": -0.03}}]}}, "comparison": {"about": "These are calculated steps on ideal slabs, and no forecast of whether or where a film grows, even where the methods agree. A rule that we built on such steps called 22 of 50 published cases of selective deposition rightly (44%), where always saying “no selectivity” gets 25. What follows comes from the same states as the rates above. The precursor's uptake is how often an empty site gains it for at least a second. Where the bound molecule stays that long, every collision is assumed to count, less any that a calculated saddle before that state turns back. Otherwise it's the collisions times the chance of its likeliest reaction that leaves its central atom there. It has a range where a product can fall back or carry that atom off, or where the whole molecule, if it ignored its neighbours, would fill most sites but leaves within a second, as the further step that uses that state up takes a second or no time. Where r²SCAN+rVV10 has a by-product leave within that second, its calculated exit is the further step, and gives no range. By our own criterion the inhibitor stays where a lone molecule takes the layer's form within 100 s at 100 Pa, and then can't return to the gas within a second. A form that loses an H to a metal, or an acidic one to a bare metallic nitride's N or a metal's adsorbed O (whose hop to the metal is assumed), stays instead unless it's over 0.2 eV uphill in free energy, with that H adsorbed or gone as H₂ at 0.1 Pa, and always where we lack the H's energy. The layer is then taken to be complete, unless heat removes one of its molecules, or takes one over the top of a scission on a metal (other than a β hydrogen's), within a second, which may only thin it, and the precursor then has no rate. Nor has it where a form that wouldn't last crosses such a top, or loses one of two fragments other than H, sooner than it returns to the gas. Otherwise, where no form stays the surface is taken to be clean, though a few molecules may still break there, and where only another form does, whose layer wasn't calculated, the precursor has no rate. A layer is full by our own cut-off on what a further molecule gains, and a missing molecule's site is as it was before the inhibitor came. Further bonds, cross-links and reactions of a molecule's leftover ligands are left out, and only a few sorts of loss were searched. A form that has given off a by-product is assumed not to return, though on a hydroxylated oxide it might, by taking a neighbouring OH's proton.", "the_inhibitor's_fate": {"TiN(100)": {"r²SCAN+rVV10": ["reacts too slowly to stay", "reacts too slowly to stay", "reacts too slowly to stay"], "rev-vdW-DF2": ["reacts too slowly to stay", "doesn't stay", "doesn't stay"], "optB88-vdW": ["reacts too slowly to stay", "reacts too slowly to stay", "doesn't stay"]}, "SiO₂": {"r²SCAN+rVV10": ["stays", "is thinned by heat", "is thinned by heat"], "rev-vdW-DF2": ["stays", "is thinned by heat", "is thinned by heat"], "optB88-vdW": ["stays", "is thinned by heat", "is thinned by heat"], "HSE06-D3(BJ)": ["stays", "is thinned by heat", "is thinned by heat"], "ωB97M-V": ["stays", "is thinned by heat", "is thinned by heat"]}}, "log10_of_the_precursor's_uptake_on_TiN(100)_over_that_on_SiO₂": {"without the inhibitor": {"r²SCAN+rVV10": [2.6, 3.3, 3.7], "rev-vdW-DF2": [3.2, 3.8, 4.1], "optB88-vdW": [1.1, 2.1, 2.7], "spread": [2.1, 1.7, 1.4]}}, "at_400_C": {"the inhibitor": "By r²SCAN+rVV10, on TiN(100) the inhibitor reacts too slowly to stay, and on SiO₂ it is thinned by heat. On TiN(100) the inhibitor would react in about 10^3.9 s, so a longer dose or a slightly lower barrier would leave some of it. On SiO₂ the inhibitor's own barrier is rough, as its top is no saddle. On SiO₂ heat removes a better-held molecule of the layer in very roughly 10^-2 s (C₃H₉OSi* + H* → C₃H₁₀OSi, +2.2 eV), but that uses up the acidic H, and so only thins it. What that leaves can differ from the calculated gap.", "without the inhibitor": "By r²SCAN+rVV10, on TiN(100) the precursor binds by 4.5 eV and stays, and is assumed to be taken up at every collision, which is an upper limit, as any barrier on its way in is left out. On SiO₂ the precursor is taken up by reacting (O–H* + TiI₄ → O–TiI₃* + HI), at about 10^1 s⁻¹. On SiO₂ that reaction may have an easier way than the one that is given, so the rate may be too low. Its calculated uptake is at least tenfold faster on TiN(100) by all 3 methods. It's over 1 s⁻¹ on both by all 3 methods."}}, "run_times": {"about": "Measured hours of all the calculations that this pair draws on, most of which other records share. A card is a GPU.", "programs": ["dft", "dft", "PET-MAD-S 1.6.0", "simple-dftd3 1.7"], "r²SCAN+rVV10": {"core_hours": 834.42}, "rev-vdW-DF2": {"core_hours": 68.72}, "optB88-vdW": {"core_hours": 73.76}, "HSE06-D3(BJ)": {"core_hours": 40.87, "card_hours": 0.13}, "ωB97M-V": {"core_hours": 86.09, "card_hours": 0.23}, "searches, and other runs": {"core_hours": 417.95, "card_hours": 0.17}}}